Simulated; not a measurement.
{"formula": "Ba4In2Te2Se5", "space_group": "P4/mbm", "property": "point defect", "of": {"defect": "K on Ba's site", "site": ["Ba", "4e", 0, 0, 0.2867]}, "method": {"name": "r²SCAN+rVV10 supercell at one k-point, searched from several starting structures in PBEsol, corrected for its size, and set against HSE06's band edges", "program": "VASP 6.6.1, with our DFT code for the band edges and the permittivity, and pydefect 0.10.1 for the correction", "known_error": "Twenty-four acceptors' levels were 0.26 eV from measured ones on average, and mostly too deep, and localised holes were up to 0.8 eV too deep; formation energies were 0.5 eV off for Schottky and Frenkel pairs, nearly all in halides, and a like calculation of neutral oxygen vacancies was 0.8 eV off."}, "notes": ["The remaining notes are on the crystal's structure and ground state.", "The gap in r²SCAN+rVV10 is typically 20 to 30% too narrow, by our tests.", "With spin–orbit coupling a gap in r²SCAN+rVV10 is usually too narrow, so it needn't be nearer the real one than the gap without."], "caution": "Some of these results are doubtful; see the notes after them.", "values": {"host_band_gap_eV": 2.67, "stable_charges": [0, -1], "further_charges_may_be_stable": true, "transition_levels": [{"charges": "0/-1", "above_valence_band_eV": 0.49, "below_conduction_band_eV": 2.18, "kind": "hole localised at the defect"}], "formation_energy_with_fermi_level_at_valence_band_top_eV": {"0": 0.78, "-1": 1.27}, "formation_energy_with_fermi_level_in_mid_gap_eV": -0.07, "growth_for_these_energies": {"favours_the_defect": "most", "chemical_potentials_from_elements_at_0_K_eV": {"K": -2.11, "Ba": -4.32}, "in_equilibrium_with": ["solid BaSe from the Materials Project", "solid K₂Te₅ (structure by analogy)", "solid K₂Te₃ from the Materials Project", "solid KInSe₂ (structure by analogy)"]}, "unpaired_electrons": {"0": 1, "-1": 0}, "capture_of_a_carrier": {"charge_before": 0, "captures": "electron", "zero_phonon_line_eV": 2.18, "relaxation_energy_eV": 0.46, "mean_phonon_energy_meV": 14, "huang_rhys_factor": 32.2, "classical_barrier_to_nonradiative_capture_eV": 1.59, "emission_peak_if_radiative_eV": 1.72, "emission_width_at_300_K_eV": 0.37}}, "structure": {"cell": {"a": 8.605, "c": 11.338}, "sites": [["Ba", "4e", 0, 0, 0.2867], ["Ba", "4g", 0.155, 0.655, 0], ["In", "4f", 0, 0.5, 0.345], ["Te", "4h", 0.1815, 0.6815, 0.5], ["Se", "2a", 0, 0, 0], ["Se", "8k", 0.3408, 0.8408, 0.1977]], "relaxed_in": "r²SCAN+rVV10", "starting_structure": "a calculated one from the Materials Project"}, "ground_state": {"method": "r²SCAN+rVV10", "program": "our DFT code", "energy_above_hull_meV_per_atom": 0, "magnetic_order": "none"}, "notes_on_the_results": {"notes": ["Charges from +1 to −1 were calculated, in a supercell of 52 atoms whose images lie 12.2 Å apart. There, at one mean-value k-point, away from Γ, VASP relaxed ten defect structures with PBEsol, and then, with r²SCAN+rVV10, the best at each charge that the defect held. A relaxation stops, often at its first step in the second functional, once it is predicted to gain under 4 meV more in the first or 8 meV in the second, and that gain is counted. One that runs out of steps may have up to 50 meV left. The size correction (after Kumagai and Oba) uses a static permittivity of 13.3 to 14.2 by axis. Of two sites it is on the one that is lowest at a charge of −1, by 0.05 eV in PBEsol. Its other charges were started only there, and on another site its levels may differ.", "Aligned by the mean electrostatic potential, HSE06's valence-band top lies 0.30 eV below r²SCAN+rVV10's, and its conduction-band bottom 0.19 eV above r²SCAN+rVV10's, whose gap is 2.17 eV with the supercell's settings. These values leave out spin–orbit coupling, which narrows the ground state's gap by 0.14 eV. Unless it is said below, a deep level stays put while those edges move, so its depth changes by that edge's shift.", "At the level (0/−1) the hole is localised on a single Se (one with 5 Ba and 1 K neighbours). Its energy is taken from the orbital that it empties, in the distorted cell with that orbital filled, since r²SCAN would spread it out, and moves with the valence-band top from r²SCAN to HSE06. It isn't known whether the defect can turn positive, since no starting structure put a second hole into the first one's distortion.", "At a charge of −1, it has 5 Se at 3.34 to 3.49 Å and 4 Te at 4.00 to 4.03 Å, where Ba had 5 Se at 3.25 to 3.39 Å and 4 Te at 3.97 Å. At a charge of 0 the defect has the localised hole. 60% of its orbital is on one Se, with 15% in all on two more Se nearby. The first Se's 5 bonds to Ba, of 3.22 Å, lengthen by between 0.06 and 0.19 Å, and its bond to K, of 3.34 Å, lengthens by 0.14 Å.", "At a charge of 0 the defect can capture an electron from the conduction-band bottom, which frees 2.18 eV. The atoms then move, by 4.7 amu^½ Å in mass-weighted distance, and give 0.46 eV to phonons, so the emission peaks at 1.72 eV. Of that relaxation, 0.16 eV is the correction for the cell's size, mostly for the ions' polarisation beyond it. The motion and its forces are only those within the cell. By the forces that set off that motion, the phonons' mean energy is 14 meV, and so the Huang–Rhys factor is 32. That makes the band 0.19 eV wide at half its height in the cold, and 0.37 eV at 300 K. The two states' parabolas cross 1.6 eV up, which is the classical barrier to capture without light. Any error in HSE06's gap passes into these energies. Stiff modes rule the phonons' mean energy, so the Huang–Rhys factor is a lower bound. The electron is taken from its band's edge, though by this method it first traps itself in this crystal, by perhaps 0.26 eV, which would lower the zero-phonon line by as much. In our tests in GaN, this method's emission peaks were 0.15 to 0.9 eV too low.", "These further numbers aren't settled. A state at a charge of +1 isn't counted, since this method can't put a further, loosely held hole on the same footing as the trapped first one. If it is counted, then by r²SCAN+rVV10's own states, at +1 and −1, without the trapped one, (+1/−1) lies 0.19 eV above the valence-band top.", "With the Fermi level less than 1.40 eV below the conduction-band bottom its energy is below zero, so it would form until it had pushed the Fermi level back.", "Only the nearest neighbours are listed, so longer bonds may be left out. HSE06 often makes so wide a gap too narrow, by a few tenths of an eV or, in the widest, by over 2 eV, so levels may lie further from one edge or both than is given, and one just inside the true gap may be missed. The edges' error also passes into the formation energies of charged states, and of those with a shallow or localised carrier.", "The remaining notes are on the crystal's structure and ground state.", "The ground state's band edges weren't searched for again with spin–orbit coupling, so its gap with that may be too wide."]}, "run_times": {"this_property": ["Our DFT code, r²SCAN single point, 2 runs (26 atoms): 15 s (18 k-points) and 37 s (54 k-points) on 4 vCPUs (Intel Xeon 6975P-C).", "Our DFT code, r²SCAN single point with band energies, 3 runs (26 atoms, 18 k-points): from 27 s (bands at 4 k-points) to 97 s (bands at 16 k-points) on 4 vCPUs, summing to 2.8 min.", "Our DFT code, r²SCAN single point with band energies (26 atoms, 18 k-points, bands at 25 k-points): 4 s on one H100 GPU.", "Our DFT code, HSE06 single point with band energies (26 atoms, 18 k-points, bands at 3 k-points): 3.9 min on 32 vCPUs (AMD EPYC).", "Our DFT code, r²SCAN single point with band energies (26 atoms, 32 k-points, bands at 4 k-points): 33 s on 4 vCPUs (Intel Xeon 6975P-C).", "Our DFT code, r²SCAN DFPT Γ-point phonons, permittivity and Born charges with their ground state (26 atoms, 36 k-points, further k-points of its own for the field's response): 2.1 min on 16 vCPUs (AMD EPYC).", "pydefect, finite-size charge corrections, 18 runs: 2 s each on 4 vCPUs (Intel Xeon), summing to 36 s.", "Its runs, timed or not, include those on the perfect crystal, and any on an element, but not those behind its hull of competing phases."]}}